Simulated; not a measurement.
{"formula": "CuGaO2", "space_group": "R-3m", "property": "barrier to an ion's migration", "of": {"ion": "Cu", "charge": 1, "mechanism": "interstitial", "path": "the easiest"}, "method": {"name": "r²SCAN in a supercell, on paths from nudged elastic bands in the learned potential PET-MAD", "program": "The DFT code, with UPET 0.3.1 and ASE 3.30 for the paths", "known_error": "For insulators' own interstitials we have compared only four barriers with measurements, and plain r²SCAN was 0.2 to 0.4 eV too low for F in three fluorites, and 0.06 for Ag in AgBr."}, "notes": ["The barrier is the least energy, above the lowest form of one isolated interstitial, at which the hops that were found join into an endless path. The energy to make the interstitial, its binding to other defects, and zero-point motion are left out.", "The supercell has 64 atoms and repeats every 8.9 Å, with the crystal's lattice held. The interstitial is made by adding Cu⁺, against a uniform background charge, so no polaron goes with it.", "The potential's own values, the hops' lengths, the neighbours at the saddle and the size corrections come from structures that the learned potential PET-MAD relaxed and DFT didn't. The potential was trained on r²SCAN, and has no notion of charge.", "Each energy has its own size correction, for the strain between the defect and its periodic copies, which the potential finds in a cell of 256 atoms.", "Fixed settings of the search for hops, unless a run says otherwise: BFGS relaxes the defect's forms to 0.015 eV/Å or for 150 steps, whichever comes first. A band starts with 5 to 9 images between its ends, and has springs of 1 eV/Å² and the improved tangent. FIRE moves it to 0.3 eV/Å or for 25 steps, and then, with its top image climbing and looser limits for the others, to 0.04 eV/Å or for 80 steps. A band that passes a resting place is split there. A top image that hasn't settled is then moved on its own, by BFGS. A hop is given up if its ends relax to other places, if over 0.12 eV/Å is left on its top image, or if an atom jumps over 2.2 Å between images. In a larger cell BFGS relaxes each form and saddle to 0.01 eV/Å or for 110 steps, with a saddle kept from moving along its band. Any band still running 120 minutes into the search is stopped, and so is any relaxation at 180 minutes.", "Fixed settings of DFT's correction of a hop: it takes up to 10 quasi-Newton steps, which start from the potential's force constants and move no atom over 0.2 Å. They end once the next is predicted to change the energy by under 0.02 eV, or 0.06 after the last that is allowed, and that change is added. A saddle whose first forces reach 0.15 eV/Å (rms) is also tested by a step off it, if any step is left.", "The remaining notes are on the crystal's structure and ground state.", "r²SCAN puts Cu's and Ag's filled d levels too high, so such a compound's gap is typically 0.8 to 1.5 eV too narrow, and can close."], "caution": "Some of these results are doubtful; see the notes after them.", "structure": {"cell": {"a": 2.966, "c": 17.148}, "sites": [["Cu", "3a", 0, 0, 0], ["Ga", "3b", 0, 0, 0.5], ["O", "6c", 0, 0, 0.1079]], "relaxed_in": "r²SCAN", "starting_structure": "a calculated one from the Materials Project"}, "values": {"barrier_eV": 0.09, "path_crosses_the_crystal": "in the ab plane", "hops_calculated_in_DFT": [{"between": "form A and form A", "length_Å": 1.95, "saddle_above_the_lowest_form_eV": 0.09}], "neighbours_of_the_moving_ion": {"at_the_limiting_saddle": "2 O at 2.12 Å and 1 Ga at 2.66 Å", "nearest_other_atom_there": "Cu at 2.22 Å", "nearest_O_there_had_they_not_moved": "2.09 Å"}, "size_correction_in_the_barrier_eV": -0.01, "by_the_learned_potential_alone": {"barrier_eV": 0.15, "energies_along_the_limiting_hop_without_size_correction_eV": [0.01, 0.09, 0.15, 0.16, 0.15, 0.07, 0.0], "limiting_hop_bows_by_Å": 0.4}}, "ground_state": {"method": "r²SCAN", "program": "dft", "energy_above_hull_meV_per_atom": 0, "magnetic_order": "none"}, "notes_on_the_results": {"notes": ["As the potential relaxes it, without DFT, the interstitial can rest in several forms. Form A is at (0.00, 0.00, 0.31), with 3 O at 2.21 Å, 3 more O at 2.92 Å and 4 Ga at 2.96 to 3.28 Å. Form B, which is 0.17 eV higher, is a pair of Cu atoms 2.22 Å apart, in place of one on a site of Cu.", "For the interstitial and the saddle, DFT's energy is that of a structure which the potential relaxed and DFT didn't, since DFT's forces on it were already small.", "On the potential's interstitial and saddle, r²SCAN found forces of 0.07 eV/Å (rms), so small that the energy to be gained by relaxing was only estimated.", "No barrier is given for all three directions, since DFT didn't settle the saddle in 10 steps from the learned potential's structure.", "In the supercell the potential has 0.16 eV for the saddle that limits its own easiest path, and on the same structures, with no atom moved, a second potential, PET-OMat, has 0.06 eV.", "The search follows a limited number of forms and hops, and can miss a lower path. Of 40 candidate hops, 20 were followed to a saddle, and 14 of those proved to be several hops in a row."]}, "run_times": {"this_property": ["The learned potential PET-MAD, relaxations and nudged elastic bands for an interstitial's hops (65 atoms, at least 20 paths, minima and saddles relaxed again with 257 atoms): 1.9 h on 16 vCPUs (Intel Xeon).", "The learned potential PET-MAD, finite-difference Hessian to precondition DFT's steps, 2 runs (65 atoms): 42 to 46 s each on 4 vCPUs (Intel Xeon).", "r²SCAN single point, 2 runs (65 atoms, 1 k-point, charged cell): 50 to 51 s each on 4 vCPUs (AMD EPYC).", "Together these used 30 vCPU-hours."]}}